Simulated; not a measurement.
{"formula": "C7H8N2OS2", "space_group": "P-1", "property": "refractive index and optical absorption", "method": {"name": "r²SCAN+rVV10 by independent particles, moved to HSE06's gap, without excitons, local fields, phonons or spin–orbit coupling", "program": "dft", "known_error": "In our tests on three crystals of molecules or rare-gas atoms the refractive index was 6 to 9% too high, partly because their relaxed cells are denser than the measured ones."}, "notes": ["Local fields, which are strong in a molecule or a molecular ion, would lower the index most along its bonds, and can halve the birefringence, though they hardly changed a carbonate's.", "The onsets rest on HSE06's gap, which is too narrow in such crystals, and leave out excitons, which lower a real edge and so take back much of that error, or reverse it. In our two tests, that gap lay 0.3 and 0.4 eV above the measured edge of absorption.", "Coordinates of k are in the reciprocal axes of the conventional cell."], "caution": "The crystal's structure or ground state is in some doubt; see the notes after the results.", "values": {"refractive_index_at_long_wavelengths": 2.0, "electronic_permittivity": 4.14, "refractive_index_at_589_nm": 2.19, "refractive_index_at_589_nm_by_polarisation": {"at 29° from a": 1.61, "at 45° from b": 2.01, "at 36° from c": 2.95}, "birefringence_at_long_wavelengths": 0.898, "birefringence_at_589_nm": 1.34, "abbe_number": 4.8, "onset_of_direct_absorption_at_1_per_μm_eV": 2.91, "onset_above_band_gap_eV": 0.32, "onset_of_direct_absorption_at_10_per_μm_eV": 2.96, "direct_absorption_at_589_nm_per_μm": 0, "efficiency_of_an_ideal_solar_cell_0.5_μm_thick_by_direct_absorption_percent": 5.0}, "structure": {"cell": {"a": 3.88, "b": 8.757, "c": 12.716, "alpha": 94.96, "beta": 92.26, "gamma": 98.97}, "sites": [["C", "2i", 0.0375, 0.4713, 0.1465], ["C", "2i", 0.1753, 0.8152, 0.5297], ["C", "2i", 0.2477, 0.1863, 0.1167], ["C", "2i", 0.3008, 0.6802, 0.505], ["C", "2i", 0.3116, 0.8176, 0.3646], ["C", "2i", 0.3498, 0.8792, 0.2654], ["C", "2i", 0.3888, 0.6809, 0.398], ["H", "2i", 0.0523, 0.4479, 0.7945], ["H", "2i", 0.0745, 0.8653, 0.6002], ["H", "2i", 0.1655, 0.5674, 0.9159], ["H", "2i", 0.2732, 0.5274, 0.1128], ["H", "2i", 0.3263, 0.5923, 0.5576], ["H", "2i", 0.4017, 0.9741, 0.0927], ["H", "2i", 0.4543, 0.8069, 0.2041], ["H", "2i", 0.4979, 0.5939, 0.3504], ["O", "2i", 0.1801, 0.8994, 0.4453], ["N", "2i", 0.2669, 0.0126, 0.2475], ["N", "2i", 0.3153, 0.0509, 0.1477], ["S", "2i", 0.1216, 0.3111, 0.2178], ["S", "2i", 0.2867, 0.2245, 0.991]], "relaxed_in": "r²SCAN+rVV10", "starting_structure": "a measured one from the Crystallography Open Database"}, "ground_state": {"method": "r²SCAN+rVV10", "program": "dft", "energy_above_hull_meV_per_atom": 300, "magnetic_order": "none"}, "notes_on_the_results": {"notes": ["Every transition is moved up by 0.65 eV, which makes the least direct gap 2.91 eV, as in HSE06. The band gap in HSE06 is 2.59 eV, and without phonons nothing is absorbed between the two.", "The transition across r²SCAN+rVV10's least direct gap, at the zone-boundary point k = (0, 0.5, 0), is forbidden or nearly so: its Kane energy 2|p|²/m is under 0.01 eV. The first transition at that point whose mean Kane energy is 1 eV or more lies 0.09 eV higher. But absorption is strong just above that gap, so the transition across the least direct gap doesn't describe the edge.", "Some polarisation reaches 1 per μm at 2.91 eV, and at 3.14 eV all of them do, a spread of 0.23 eV. The first polarisation lies at 32° from c and the last at 46° from b, 88° apart.", "Up to 10 eV, the mean ε₂, smoothed by 0.1 eV, has 6 peaks, of which the lowest in energy and the most prominent are 10 at 3.1 eV, 1.6 at 4.9 eV, 2.2 at 8.1 eV and 2.7 at 9.1 eV.", "The mean indices, the absorption, its onsets and the efficiency are from n and k averaged over the three principal polarisations, whose permittivities are the eigenvalues of the complex tensor. The electronic permittivity is the mean of those eigenvalues in the static limit, and so needn't be the mean index squared.", "Sunlight (AM1.5G) offers 5.1 mA/cm² above the band gap of 2.59 eV, of which a film 500 nm thick on a mirror, with no reflection at its front, absorbs 2.4 by direct transitions. With only the radiative loss of a perfect absorber with that gap, a film's efficiency would be 5.0%. With so indirect a gap a real film also absorbs with a phonon's help, as silicon does, and could be far more efficient.", "The remaining notes are on the crystal's structure and ground state.", "Its volume ends 8% smaller than in the measured structure from which it began. The calculation leaves out thermal and zero-point expansion.", "In our tests on crystals of molecules, so narrow a gap in r²SCAN+rVV10 was typically 25 to 40% narrower than HSE06's, which may itself be too narrow."]}, "run_times": {"this_property": ["HSE06 single point with band energies (40 atoms, 24 k-points, bands at 7 k-points): 27 s on 32 vCPUs (AMD EPYC).", "r²SCAN+rVV10 single point with independent-particle optics (40 atoms, 48 k-points, 24-point k-mesh for the optics, 165 bands, k·p interpolation between the k-points): 26 s on 16 vCPUs (AMD EPYC).", "r²SCAN+rVV10 single point with independent-particle optics (40 atoms, 48 k-points, 1 k-point for the optics, 53 empty bands): 21 s on 16 vCPUs (AMD EPYC).", "Together these used 27 vCPU-minutes."]}}